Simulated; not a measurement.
{"formula": "K2AuAlCl6", "space_group": "C2", "property": "spin–orbit splittings at the band edges", "method": {"name": "r²SCAN with spin–orbit coupling", "program": "dft", "known_error": "In our tests on 11 semiconductors with no atom heavier than tellurium, r²SCAN's split-off energies were typically 5% under the measured ones (in Carrier and Wei, arXiv:cond-mat/0403409), while its gaps are usually too narrow, and its spin splittings have had only one test against measurement (Sakano et al., arXiv:1205.3005)."}, "notes": ["The bands, and so the gap, were made self-consistent with spin–orbit coupling, with no atom moved.", "Coordinates of k are in the reciprocal axes of the conventional cell.", "The remaining notes are on the crystal's structure and ground state.", "In our tests on compounds of Rh, Ir, Pd, Pt or Au with oxygen or a halogen, the gap in r²SCAN+rVV10 was typically 30 to 50% narrower than HSE06's, which may itself be too wide.", "With spin–orbit coupling a gap in r²SCAN+rVV10 is usually too narrow, so it needn't be nearer the real one than the gap without."], "structure": {"cell": {"a": 11.263, "b": 5.786, "c": 9.309, "beta": 97.88}, "sites": [["K", "4c", 0.2387, 0, 0.2172], ["Au", "2a", 0, 0.4932, 0], ["Al", "2b", 0, 0.0496, 0.5], ["Cl", "4c", 0.0213, 0.8403, 0.6924], ["Cl", "4c", 0.1531, 0.2668, 0.4889], ["Cl", "4c", 0.1953, 0.4959, 0.1013]], "relaxed_in": "r²SCAN+rVV10", "starting_structure": "a calculated one from the Alexandria database"}, "values": {"r²SCAN_gap_without_the_coupling_eV": 4.33, "r²SCAN_gap_with_the_coupling_eV": 4.09, "valence_top_at": "zone-boundary point k = (1, 0, 0)", "conduction_bottom_at": "Γ", "valence_spin_splitting_meV": 0, "valence_spin_splitting_coefficient_α_eV_Å": "under 0.05", "conduction_spin_splitting_meV": 0, "conduction_spin_splitting_coefficient_α_eV_Å": "under 0.05"}, "ground_state": {"method": "r²SCAN+rVV10", "program": "dft", "energy_above_hull_meV_per_atom": 43, "magnetic_order": "none"}, "notes_on_the_results": {"notes": ["Without the coupling, neither edge is a threefold level that lies clear of the other bands, so no split-off energy is given.", "Spins at the valence edge: the band's two branches lie within 1 meV of each other. Near the zone-boundary point k = (1, 0, 0) they have no splitting that is linear in k, or one with a coefficient under 0.05 eV Å. The fit gives about 0.020, which is too small to be resolved here.", "Spins at the conduction edge: the band's two branches lie within 1 meV of each other. Near Γ they have no splitting that is linear in k, or one with a coefficient under 0.05 eV Å. The fit gives about 0.031, which is too small to be resolved here.", "The remaining notes are on the crystal's structure and ground state.", "The crystal's relaxation began in space group P1 with 10 atoms in the primitive cell, and ended within 0.03 Å of the higher symmetry of space group C2."]}, "run_times": {"this_property": ["r²SCAN single point (10 atoms, 40 k-points): 30 s on 4 vCPUs (Intel Xeon).", "r²SCAN single point (10 atoms, 144 k-points): 12 s on 16 vCPUs (Intel Xeon).", "r²SCAN single point with band energies (10 atoms, 40 k-points, bands at 144 k-points): 18 s on 16 vCPUs (Intel Xeon).", "r²SCAN single point with band energies (10 atoms, 40 k-points, bands at 30 k-points): 33 s on 4 vCPUs (Intel Xeon).", "r²SCAN+SOC single point with band energies (10 atoms, 40 k-points, with a search for the band edges over many further k-points): 62 s on 16 vCPUs (Intel Xeon).", "Together these used 29 vCPU-minutes."]}}